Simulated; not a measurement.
{"formula": "Hf3NiRu2", "space_group": "P4/mmm", "property": "plasma frequency and Fermi velocity", "method": {"name": "r²SCAN", "program": "The DFT code and BoltzTraP2 26.3.1", "known_error": "In our tests on 28 metals, its plasma frequencies missed the measured ones by 13% in the median and were mostly too high, most of all in the magnets Fe and FeSn, at 1.7 and 2.6 times the measured."}, "notes": ["BoltzTraP2 interpolated the bands from 12054 irreducible k-points. The sums over the Fermi surface are at 300 K, without spin–orbit coupling. The plasma frequency is Drude's, unscreened. All electrons are taken to have one mean free path λ, which isn't calculated. Correlations that make electrons heavier are left out.", "These are the figures of the magnetic order that is given, and can change much with that order.", "The remaining notes are on the crystal's structure and ground state.", "r²SCAN can give a metal moments that are too large, or that the real one lacks, and can choose the wrong order."], "structure": {"cell": {"a": 3.216, "c": 9.601}, "sites": [["Hf", "1a", 0, 0, 0], ["Hf", "2g", 0, 0, 0.3378], ["Ni", "1d", 0.5, 0.5, 0.5], ["Ru", "2h", 0.5, 0.5, 0.1695]], "relaxed_in": "r²SCAN", "starting_structure": "a calculated one from the Alexandria database"}, "values": {"plasma_frequency_eV": 3.2, "rms_fermi_velocity_1e5_m_per_s": 4.05, "resistivity_times_mean_free_path_1e-16_ohm_m2": 22.0, "lowest_plasma_frequency_eV": 3.08, "highest_plasma_frequency_eV": 3.26, "resistivity_times_mean_free_path_along_best_axis_1e-16_ohm_m2": 21.5, "resistivity_times_mean_free_path_along_worst_axis_1e-16_ohm_m2": 23.1}, "ground_state": {"method": "r²SCAN", "program": "dft", "energy_above_hull_meV_per_atom": 59, "magnetic_order": "antiferromagnetic"}, "notes_on_the_results": {"notes": ["The plasma frequency is 3.26 eV in the ab plane and 3.08 along c, with a root mean square of 3.20. On their own k-mesh, these sums have 0.40 states per eV and atom at the Fermi level.", "The resistivity times λ is 21.5 × 10⁻¹⁶ Ω m² in the ab plane and 23.1 along c, with a harmonic mean of 22.0."]}, "run_times": {"this_property": ["r²SCAN single point with band energies, 49 runs (12 atoms, 512 k-points, spin-polarised): from 34 s (bands at 48 k-points) to 1.8 min (bands at 482 k-points) on 16 vCPUs (AMD EPYC), summing to 66 min.", "BoltzTraP2, band interpolation and Boltzmann transport, 5 runs (12 atoms, 18 bands): from 4 s (48 irreducible k-points) to 24 s (1,635 irreducible k-points) on 4 vCPUs, summing to 49 s.", "BoltzTraP2, band interpolation and Boltzmann transport, 2 runs (12 atoms, 18 bands): 3.1 min (4,350 irreducible k-points) and 13 min (12,054 irreducible k-points) on 32 vCPUs.", "Together these used 26 vCPU-hours."]}}